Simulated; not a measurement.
{"formula": "RbNaBr2", "space_group": "R-3m", "property": "relaxed structure and formation energy", "method": {"name": "r²SCAN+rVV10", "program": "dft"}, "notes": ["A learned potential took the relaxation's first steps, and DFT finished it. No distortion of lower symmetry was looked for, except any that an order of spins or orbitals brings, so the crystal may be unstable against one.", "The hull is built from a list of measured and predicted phases of these elements, in the same method. Most of those were relaxed by a learned potential and then loosely by DFT, which in a few left the potential's cell as it was.", "The formation energy is relative to bcc Rb, bcc Na and solid Br₂.", "The gap of a halide in r²SCAN+rVV10 is typically 25 to 35% too narrow, by our tests."], "caution": "Some of these results are doubtful; see the notes after them.", "structure": {"cell": {"a": 4.45, "c": 22.591}, "sites": [["Rb", "3a", 0, 0, 0], ["Na", "3b", 0, 0, 0.5], ["Br", "6c", 0, 0, 0.2372]], "relaxed_in": "r²SCAN+rVV10", "before_relaxation": {"source": "a calculated one from the Alexandria database", "space_group": "R-3m", "cell": {"a": 4.571, "c": 22.966}, "sites": [["Rb", "3a", 0, 0, 0], ["Na", "3b", 0, 0, 0.5], ["Br", "6c", 0, 0, 0.2377]]}}, "values": {"formation_energy_eV_per_atom": -1.864, "energy_above_hull_meV_per_atom": 29, "cohesive_energy_eV_per_atom": 3.1, "band_gap_eV": 4.75, "gap_is_direct": true, "least_direct_gap_eV": 4.75, "density_g_per_cm3": 3.45, "volume_Å3_per_atom": 32.28, "magnetic_order": "none", "dimensions_of_bonding": 3, "is_polar": false, "nearest_neighbours_Å": {"Na–Br": 3.02, "Rb–Br": 3.36}, "neighbours": {"Rb": "6 Br at 3.36 Å [RbBr₆ octahedron, angles 83 to 97°]", "Na": "6 Br at 3.02 Å [NaBr₆ octahedron, angles 85 to 95°]", "Br": "3 Na at 3.02 Å and 3 Rb at 3.36 Å"}, "lowest_mixture_of_other_formulas": [{"formula": "NaBr", "space_group": "Fm-3m", "share_of_atoms": 0.5, "formation_energy_eV_per_atom": -1.8, "structure_is_from": "the Materials Project"}, {"formula": "RbBr", "space_group": "Pm-3m", "share_of_atoms": 0.5, "formation_energy_eV_per_atom": -1.985, "structure_is_from": "the Materials Project"}], "energy_above_that_mixture_meV_per_atom": 29}, "notes_on_the_results": {"notes": ["Through its 6 Br, Na shares edges with 6 Na. That count leaves out Rb.", "The RbBr in the mixture lies 3 meV per atom below its usual form, which is in space group Fm-3m (COD 9009737).", "Learned potentials relaxed some other structures of this formula and put them higher, and DFT didn't calculate them, so one may still be lower. The nearest is in space group Cmcm, and is estimated to lie about 35 meV per atom higher.", "The relaxed crystal is itself among the listed phases, one from Alexandria.", "No moments survive from a start with parallel spins.", "The band gap is direct, at Γ."], "on_the_method": {"known_error": "On compounds with a large volume per atom in our tests, it missed measured formation enthalpies by 0.06 eV per atom and volumes by 1.7% on average. Its competing phases and elements may have used any of our builds. Put on one zero, their energies agreed within 0.13 meV per atom in nine of ten, but about one magnetic run in fifty ended in another state."}}, "run_times": {"relaxation_and_ground_state": ["The learned potential PET-MAD, first guess at the structure, which DFT may not use (4 atoms): 10 s on 4 vCPUs (Intel Xeon).", "r²SCAN+rVV10 single point, 2 runs (4 atoms): 6 s (338 k-points) and 7 s (64 k-points, spin-polarised) on 4 vCPUs (Intel Xeon).", "r²SCAN+rVV10 relaxation (4 atoms, 64 k-points, 5 steps): 8 s on 4 vCPUs (Intel Xeon).", "r²SCAN+rVV10 single point with band energies, 2 runs (4 atoms, 75 k-points): 4 s (bands at 3 k-points) and 7 s (bands at 68 k-points) on 4 vCPUs (Intel Xeon).", "Together these used 2.8 vCPU-minutes."]}}